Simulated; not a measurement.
{"series": "Guests put into the same voids of amorphous Pd₈₀Si₂₀, in which only the guest changes", "guest": "Re", "host": "amorphous Pd₈₀Si₂₀", "what": "One extra Re atom, put in turn into each cell's roomiest void and the roomiest that lies 4.5 Å or more from that, and the lowest way that was found out of the place in which it comes to rest. That can be the site of a host atom, which it has pushed away. These are single hops, often uphill or with neighbours moving too, and not a path across the film.", "method": "Plane-wave PAW DFT in our DFT code, in neutral cells at the host's own lattice, with a Gaussian smearing of 0.1 eV and no vibrational terms. r²SCAN relaxed the atoms to about 0.025 eV/Å, and ran climbing-image elastic bands to 0.06, at the one k-point (¼, ¼, ¼) and without the program's default test that a top has only one unstable direction. Its energies are single points with a search for lower electronic states, on a shifted 2×2×2 mesh, with a smooth cutoff centred on 510 eV, and are extrapolated to no smearing. PBEsol and RPBE have the same structures, scaled to the host's volume in that functional, with no relaxation or search of their own, so a very low barrier can come out negative. They start from r²SCAN's state, or for a foreign guest from V to Ni afresh, with a moment on it.", "search": "The learned potential PET-MAD-S 1.6 let the guest fall, up to six times, to any lower state that it found within 2 Å or behind a barrier under 0.3 eV. It then pulled it in up to 16 directions until it rested in a well 2 Å or more away, and relaxed up to six of those paths. r²SCAN ran up to four of the lowest. From r²SCAN's start, another learned potential then made bands to up to 32 points around the guest, and r²SCAN ran up to three of the lowest. Where r²SCAN met a lower start, both searches proposed again from there, for up to six rounds in all. r²SCAN's lowest band from the last start that moves the guest 1.8 Å or more is given, with any that ends in a well preferred.", "definitions": "The solution energy is the cell's with the guest, less the host's and that of an atom of the guest's element. Where the host relaxed to a lower state once the guest was taken out, that state is the reference (host_settled_by_eV). The barrier is the path's top over its start, and the top over the element is the sum of those two. Any settling of the glass along the path counts in its top and end. An element's reference is its crystal, relaxed in each functional: hexagonal close-packed Re. A rate is (kT/h) exp(−barrier/kT), with that prefactor assumed, for a guest that is already at the start. It ignores the hop back, and so is no rate of diffusion. Neighbours lie within 0.45 Å of the sum of the two covalent radii. Charges and volumes are Bader's, and are null where the program warned of unstable basins at or beside the guest, and for Be, whose charges proved erratic. Moments are Hirshfeld's, and in a host that is otherwise no magnet a small one on the cell alone may be an artefact. atoms_near lists those within 3.6 Å of the guest, by their x, y and z from it in Å. band is at the one k-point, and gives each image's distance of the guest from its start in Å, and its energy in eV. Of the other bands, an unfinished one was usually stopped as too high, so its top is no saddle, and one to no well ends under 0.05 eV below its top. band's_warnings are the program's own codes. estimated_change_at_a_relaxed_volume_eV comes from the pressures and the bulk modulus, and isn't included in any value.", "lab_check": "This missed its check. In 16 scored cases in Pd–Cu–Si and Fe–Ni–B glasses, the main method's mean barrier was on average 58% from the measured activation energy of diffusion (as tabulated by Faupel et al., Rev. Mod. Phys., 2003), and too low in all, where our mark was 25%. So these single hops' barriers and rates shouldn't be taken for those of long-range diffusion. Changes between guests in one glass were off by a mean of 0.84 eV, or 95% of their measured size, and 29 of the 45 over 0.3 eV had the right sign. No solution energy was checked.", "known_errors": "Sites differ, so in nitrides and carbides a case's mean solution energy has a standard error of about 0.24 eV (34% of its typical size), and its mean barrier one of 0.23 eV (18%). In other hosts those are 0.16 eV (26%) and 0.18 eV (16%). A missed path leaves a barrier too high, and a missed site leaves a solution energy too high and usually its barrier too low. A settling of the glass that no run exposed counts as binding, and leaves a solution energy too low. The later rounds of the search lowered the first round's top by over 0.1 eV in 161 of 791 voids. In 5% of hops the motion across the top is chiefly the host's, so the barrier of the guest's own step may differ. In 15 cases, a search twice as hard from another seed moved 90 solution energies by a mean of 0.24 eV (31% of their mean size): 22 down and 14 up by over 0.1 eV, and at worst by 2.0. It moved 88 barriers by a mean of 0.29 eV (22% of their mean size): 22 down and 24 up by over 0.1 eV, and at worst by 2.5. It moved those 15 cases' mean barriers by a mean of 0.16 eV (12% of their mean size). Going from the one k-point to the mesh moved 1309 barriers of voids and vacancies by a mean of 0.05 eV (5% of their mean size), and a 3×3×3 mesh then moved 16 voids' barriers by a mean of 0.02 eV (1% of their mean size). VASP's r²SCAN, on the same structures, differed from 23 barriers by a mean of 0.005 eV (0.5% of their mean size). The test of a top's order left 13 voids' barriers unchanged, 12 of them in metallic glasses. Three more, in trial cells of nitrides, gave no comparison, as the repeat found a lower start. No larger cell was tried.", "the_host": {"cells": "3 periodic cells with no surface, chosen from four or five for a low energy and no strong Bragg peak, though so small a cell can be partly ordered or demixed. Learned potentials quenched them from the melt (NEP89, under 1 GPa, at about 2 and 8 K/ps). The learned PET-MAD-S 1.6 annealed each briefly and kept whichever of 490 or more local disturbances, swaps of unlike atoms among them, lowered it, and r²SCAN relaxed it to about zero stress. Such a glass can still settle further, and a deposited film can be more porous, less pure or crystalline.", "atoms_in_a_cell": {"Pd": 80, "Si": 20}, "in_r²SCAN_without_spin": {"density_g_cm3": 10.2, "one_cell's_rough_bulk_modulus_GPa": 170, "states_at_the_Fermi_level_per_eV_and_atom": 0.42, "mean_Bader_charges_e": {"Pd": -0.27, "Si": 1.08}}}, "over_the_voids": {"solution_energy_eV": {"count": 6, "mean": {"r²SCAN": 2.19, "PBEsol": 2.04, "RPBE": 2.02}, "r²SCAN's_range": [1.82, 2.47], "r²SCAN's_standard_error": 0.1, "methods'_agreement_beyond_0.05_eV": {"on_each_member's_sign": {"agree": 6, "disagree": 0}, "on_each_pair's_order": {"agree": 11, "disagree": 2, "too_close_to_tell": 2}}}, "barrier_eV": {"count": 6, "mean": {"r²SCAN": 0.97, "PBEsol": 0.97, "RPBE": 0.89}, "r²SCAN's_range": [0.55, 1.33], "r²SCAN's_standard_error": 0.11, "methods'_agreement_beyond_0.05_eV": {"on_each_member's_sign": {"agree": 6, "disagree": 0}, "on_each_pair's_order": {"agree": 10, "disagree": 1, "too_close_to_tell": 4}}}, "top_over_the_element_eV": {"count": 6, "mean": {"r²SCAN": 3.16, "PBEsol": 3.01, "RPBE": 2.91}, "r²SCAN's_range": [2.84, 3.35], "r²SCAN's_standard_error": 0.08, "methods'_agreement_beyond_0.05_eV": {"on_each_member's_sign": {"agree": 6, "disagree": 0}, "on_each_pair's_order": {"agree": 10, "disagree": 1, "too_close_to_tell": 4}}}}, "voids": [{"cell": 1, "solution_energy_eV": {"r²SCAN": 2.21, "PBEsol": 2.26, "RPBE": 1.89}, "barrier_eV": {"PBEsol": 0.89, "RPBE": 1.14}, "top_over_the_element_eV": {"PBEsol": 3.15, "RPBE": 3.03}, "end_over_start_eV": {"PBEsol": 0.8, "RPBE": 0.93}, "log10_of_the_hop's_rate_per_s": {"100 °C": {"r²SCAN": -1.7, "PBEsol": 0.9, "RPBE": -2.5, "spread": 3.4}, "400 °C": {"r²SCAN": 5.1, "PBEsol": 6.5, "RPBE": 4.6, "spread": 1.9}}, "in_r²SCAN": {"start's_distance_from_the_void_Å": 3.5, "at_the_start": {"neighbours": {"Pd": {"count": 11, "shortest_Å": 2.54, "mean_Å": 2.73}, "Si": {"count": 1, "shortest_Å": 2.42, "mean_Å": 2.42}}, "charge_e": 0.34, "volume_Å³": 15.1, "moment_μB": 0.0, "atoms_near": "Si -1.04 2.18 0.15; Pd -1.67 -1.00 -1.63; Pd 2.45 -0.74 -0.06; Pd -0.95 0.93 2.25; Pd 0.76 -1.55 2.06; Pd 0.95 -0.68 -2.42; Pd -0.61 1.56 -2.17; Pd 1.79 1.95 -0.76; Pd 0.15 -2.72 -0.49; Pd 1.87 1.04 1.79; Pd -1.83 -1.75 1.20; Pd -2.98 0.68 0.38"}, "host_atoms_displaced_over_1_Å_at_the_start": {"Pd": 11, "Si": 1}, "rise_in_the_cell's_pressure_on_insertion_GPa": 2.8, "estimated_change_at_a_relaxed_volume_eV": {"solution_energy": -0.21, "barrier": 0.06}, "at_the_top": {"neighbours": {"Pd": {"count": 9, "shortest_Å": 2.5, "mean_Å": 2.72}, "Si": {"count": 2, "shortest_Å": 2.42, "mean_Å": 2.55}}, "charge_e": 0.32, "volume_Å³": 15.3, "moment_μB": 0.0}, "moving_most_across_the_top": "Si, 4.3 Å from the guest", "at_the_end": {"neighbours": {"Pd": {"count": 9, "shortest_Å": 2.52, "mean_Å": 2.72}, "Si": {"count": 1, "shortest_Å": 2.41, "mean_Å": 2.41}}, "charge_e": 0.37, "volume_Å³": 15.9, "moment_μB": 0.0}, "jump_Å": 2.38, "neighbours_left_behind": 6, "other_atoms_that_moved_over_1_Å": ["Pd 2.5", "Pd 1.8", "Pd 1.7", "Pd 1.3", "Pd 1.3", "Si 1.2", "Pd 1.2", "Pd 1.0"], "band": [[0.0, 0.0], [0.2, 0.27], [0.4, 0.55], [0.8, 0.91], [1.5, 0.8], [1.7, 0.65], [1.8, 0.93], [1.8, 1.01], [2.0, 1.06], [2.3, 0.93], [2.4, 0.79]], "other_bands'_tops_eV": ["1.60", "1.10 (unfinished)", "1.19 (unfinished)", "1.29 (unfinished)"], "moved_with_spin": false, "rise_in_the_cell's_pressure_from_start_to_top_GPa": -0.41}}, {"cell": 1, "solution_energy_eV": {"r²SCAN": 1.82, "PBEsol": 1.6, "RPBE": 1.7}, "barrier_eV": {"r²SCAN": 1.15, "PBEsol": 1.05, "RPBE": 1.02}, "top_over_the_element_eV": {"r²SCAN": 2.97, "PBEsol": 2.66, "RPBE": 2.72}, "end_over_start_eV": {"r²SCAN": 0.75, "PBEsol": 0.77, "RPBE": 0.69}, "log10_of_the_hop's_rate_per_s": {"100 °C": {"r²SCAN": -2.6, "PBEsol": -1.4, "RPBE": -0.8, "spread": 1.8}, "400 °C": {"r²SCAN": 4.6, "PBEsol": 5.2, "RPBE": 5.5, "spread": 0.9}}, "in_r²SCAN": {"start's_distance_from_the_void_Å": 0.8, "at_the_start": {"neighbours": {"Pd": {"count": 9, "shortest_Å": 2.55, "mean_Å": 2.7}, "Si": {"count": 2, "shortest_Å": 2.42, "mean_Å": 2.5}}, "charge_e": 0.28, "volume_Å³": 15.5, "moment_μB": 0.0, "atoms_near": "Si -2.21 0.04 0.99; Pd 0.69 -2.44 0.24; Si 1.37 -0.94 1.98; Pd 1.43 1.41 1.64; Pd 0.90 -0.80 -2.30; Pd 1.35 2.00 -0.99; Pd -1.75 -1.71 -1.24; Pd -1.60 2.24 0.16; Pd -1.29 0.79 -2.31; Pd 2.73 -0.50 -0.36; Pd -0.99 -1.43 2.29"}, "host_atoms_displaced_over_1_Å_at_the_start": {"Si": 1}, "rise_in_the_cell's_pressure_on_insertion_GPa": 1.63, "estimated_change_at_a_relaxed_volume_eV": {"solution_energy": -0.07, "barrier": -0.03}, "at_the_top": {"neighbours": {"Pd": {"count": 9, "shortest_Å": 2.49, "mean_Å": 2.67}, "Si": {"count": 1, "shortest_Å": 2.41, "mean_Å": 2.41}}, "charge_e": 0.37, "volume_Å³": 15.5, "moment_μB": 0.6, "cell's_moment_μB": 0.9, "moment's_size_in_each_method_μB": {"r²SCAN": 0.6, "PBEsol": 0.0, "RPBE": 0.0}}, "moving_most_across_the_top": "Pd, 5.1 Å from the guest", "at_the_end": {"neighbours": {"Pd": {"count": 10, "shortest_Å": 2.51, "mean_Å": 2.8}, "Si": {"count": 2, "shortest_Å": 2.41, "mean_Å": 2.42}}, "charge_e": 0.06, "volume_Å³": 16.1, "moment_μB": 0.0}, "jump_Å": 2.64, "neighbours_left_behind": 6, "other_atoms_that_moved_over_1_Å": ["Pd 2.3", "Pd 1.9"], "band": [[0.0, 0.0], [0.3, 0.4], [0.7], [1.1, 0.9], [1.4, 0.75], [1.4, 0.8], [1.6, 0.86], [2.0, 0.94], [2.3, 0.94], [2.5, 0.89], [2.6, 0.83]], "band's_warnings": ["neb_end_point"], "other_bands'_tops_eV": ["1.04", "1.54 (unfinished)", "1.64 (unfinished)", "1.86 (unfinished)", "1.87 (unfinished)"], "moved_with_spin": false, "rise_in_the_cell's_pressure_from_start_to_top_GPa": 0.28}}, {"cell": 2, "solution_energy_eV": {"r²SCAN": 2.29, "PBEsol": 2.1, "RPBE": 2.15}, "barrier_eV": {"r²SCAN": 0.55, "PBEsol": 0.69, "RPBE": 0.46}, "top_over_the_element_eV": {"r²SCAN": 2.84, "PBEsol": 2.8, "RPBE": 2.61}, "end_over_start_eV": {"r²SCAN": 0.23, "PBEsol": 0.28, "RPBE": 0.21}, "log10_of_the_hop's_rate_per_s": {"100 °C": {"r²SCAN": 5.5, "PBEsol": 3.5, "RPBE": 6.7, "spread": 3.2}, "400 °C": {"r²SCAN": 9.0, "PBEsol": 8.0, "RPBE": 9.7, "spread": 1.7}}, "in_r²SCAN": {"start's_distance_from_the_void_Å": 0.4, "at_the_start": {"neighbours": {"Pd": {"count": 10, "shortest_Å": 2.56, "mean_Å": 2.76}, "Si": {"count": 2, "shortest_Å": 2.44, "mean_Å": 2.48}}, "charge_e": 0.23, "volume_Å³": 15.5, "moment_μB": 0.0, "atoms_near": "Si 1.13 2.00 -0.82; Si 0.28 -1.41 -2.06; Pd -1.42 1.39 -1.62; Pd -0.53 0.22 2.53; Pd 2.19 -1.31 -0.50; Pd -0.69 2.36 0.86; Pd 2.08 0.80 1.42; Pd -0.37 -2.64 0.05; Pd -2.11 -1.22 -1.42; Pd -2.70 0.20 0.83; Pd 1.59 0.51 -2.65; Pd 1.33 -1.99 2.12"}, "host_atoms_displaced_over_1_Å_at_the_start": {}, "rise_in_the_cell's_pressure_on_insertion_GPa": 1.84, "estimated_change_at_a_relaxed_volume_eV": {"solution_energy": -0.09, "barrier": -0.04}, "at_the_top": {"neighbours": {"Pd": {"count": 10, "shortest_Å": 2.56, "mean_Å": 2.79}, "Si": {"count": 2, "shortest_Å": 2.33, "mean_Å": 2.38}}, "charge_e": -0.04, "volume_Å³": 16.3, "moment_μB": 0.0, "atoms_near": "Si 2.08 0.99 0.35; Si 0.72 -2.11 -0.95; Pd -2.15 1.39 -0.19; Pd 0.03 1.29 2.29; Pd -2.02 -1.57 -0.71; Pd -1.98 -0.47 1.75; Pd -0.15 1.50 -2.24; Pd 2.16 -0.29 -1.72; Pd 0.13 2.87 0.10; Pd -0.15 -2.67 1.27; Pd 2.41 -1.69 0.71; Pd -0.37 -1.10 -2.82; Pd 2.36 0.15 2.68"}, "moving_most_across_the_top": "the guest", "at_the_end": {"neighbours": {"Pd": {"count": 9, "shortest_Å": 2.55, "mean_Å": 2.77}, "Si": {"count": 3, "shortest_Å": 2.42, "mean_Å": 2.62}}, "charge_e": 0.24, "volume_Å³": 15.9, "moment_μB": 0.0}, "jump_Å": 1.94, "neighbours_left_behind": 5, "other_atoms_that_moved_over_1_Å": ["Pd 2.5", "Pd 2.0", "Pd 1.5", "Pd 1.2"], "band": [[0.0, 0.0], [0.1, 0.05], [0.2, 0.07], [0.4, 0.19], [0.6, 0.44], [0.9, 0.45], [1.1, 0.55], [1.5, 0.63], [1.8, 0.48], [1.9, 0.38], [1.9, 0.31]], "other_bands'_tops_eV": ["1.12", "1.30", "1.09 (unfinished)", "1.17 (unfinished)", "1.40 (unfinished)"], "moved_with_spin": false, "rise_in_the_cell's_pressure_from_start_to_top_GPa": 0.38}}, {"cell": 2, "took_the_site_of_a_host_atom": "Pd", "solution_energy_eV": {"r²SCAN": 2.02, "PBEsol": 1.82, "RPBE": 1.88}, "barrier_eV": {"r²SCAN": 1.33, "PBEsol": 1.58}, "top_over_the_element_eV": {"r²SCAN": 3.35, "PBEsol": 3.4, "RPBE": 3.05}, "end_over_start_eV": {"r²SCAN": 0.88, "PBEsol": 1.1, "RPBE": 0.76}, "log10_of_the_hop's_rate_per_s": {"100 °C": {"r²SCAN": -5.0, "PBEsol": -8.5, "RPBE": -2.9, "spread": 5.6}, "400 °C": {"r²SCAN": 3.2, "PBEsol": 1.3, "RPBE": 4.4, "spread": 3.1}}, "in_r²SCAN": {"start's_distance_from_the_void_Å": 2.0, "at_the_start": {"neighbours": {"Pd": {"count": 11, "shortest_Å": 2.57, "mean_Å": 2.81}, "Si": {"count": 1, "shortest_Å": 2.46, "mean_Å": 2.46}}, "charge_e": 0.36, "volume_Å³": 16.2, "moment_μB": 0.0, "atoms_near": "Si -0.97 -0.77 2.13; Pd 2.18 0.16 1.35; Pd -0.26 -2.04 -1.58; Pd 0.20 0.67 -2.57; Pd 0.64 2.52 0.94; Pd -1.53 2.12 -0.89; Pd -2.29 -0.34 -1.56; Pd 1.33 -2.45 0.45; Pd -1.87 1.44 1.63; Pd 2.36 1.43 -0.97; Pd 2.23 -1.11 -1.69; Pd -2.01 -2.24 0.63; Pd 0.25 1.10 3.33; Pd 1.13 -1.63 2.98"}, "host_atoms_displaced_over_1_Å_at_the_start": {"Pd": 3, "Si": 1}, "rise_in_the_cell's_pressure_on_insertion_GPa": 1.85, "estimated_change_at_a_relaxed_volume_eV": {"solution_energy": -0.09, "barrier": -0.14}, "at_the_top": {"neighbours": {"Pd": {"count": 9, "shortest_Å": 2.51, "mean_Å": 2.68}, "Si": {"count": 1, "shortest_Å": 2.32, "mean_Å": 2.32}}, "charge_e": 0.17, "volume_Å³": 16.2, "moment_μB": 0.0}, "moving_most_across_the_top": "Si, 2.3 Å from the guest", "at_the_end": {"neighbours": {"Pd": {"count": 10, "shortest_Å": 2.49, "mean_Å": 2.73}, "Si": {"count": 2, "shortest_Å": 2.47, "mean_Å": 2.67}}, "charge_e": 0.46, "volume_Å³": 15.0, "moment_μB": 0.0}, "jump_Å": 2.72, "neighbours_left_behind": 6, "other_atoms_that_moved_over_1_Å": ["Si 1.4", "Pd 1.2", "Pd 1.2", "Si 1.1", "Pd 1.1", "Pd 1.1", "Si 1.1"], "band": [[0.0, 0.0], [0.1, 0.05], [0.7, 0.53], [1.6], [1.7, 0.66], [1.9, 0.89], [2.7, 0.99]], "band's_warnings": ["neb_end_point"], "other_bands'_tops_eV": ["1.60", "1.79", "2.20", "2.09 (unfinished)", "2.35 (unfinished)"], "moved_with_spin": false, "rise_in_the_cell's_pressure_from_start_to_top_GPa": 1.07}}, {"cell": 3, "solution_energy_eV": {"r²SCAN": 2.47, "PBEsol": 2.32, "RPBE": 2.31}, "barrier_eV": {"r²SCAN": 0.83, "PBEsol": 0.69, "RPBE": 0.76}, "top_over_the_element_eV": {"PBEsol": 3.01, "RPBE": 3.07}, "end_over_start_eV": {"r²SCAN": 0.35, "PBEsol": 0.29, "RPBE": 0.33}, "log10_of_the_hop's_rate_per_s": {"100 °C": {"r²SCAN": 1.7, "PBEsol": 3.6, "RPBE": 2.6, "spread": 1.9}, "400 °C": {"r²SCAN": 7.0, "PBEsol": 8.0, "RPBE": 7.5, "spread": 1.0}}, "in_r²SCAN": {"start's_distance_from_the_void_Å": 0.8, "at_the_start": {"neighbours": {"Pd": {"count": 9, "shortest_Å": 2.52, "mean_Å": 2.74}, "Si": {"count": 3, "shortest_Å": 2.45, "mean_Å": 2.69}}, "charge_e": 0.33, "volume_Å³": 15.3, "moment_μB": 0.0, "atoms_near": "Si 0.19 2.40 -0.44; Pd 1.28 -0.97 -1.94; Pd 1.42 1.23 1.69; Pd -1.78 -1.71 0.70; Pd -2.28 1.35 -0.01; Si -1.58 0.43 2.11; Pd -0.42 1.15 -2.45; Pd 0.35 -1.31 2.42; Pd 2.44 -1.37 0.66; Si -0.74 -2.41 -1.53; Pd 2.26 1.56 -1.09; Pd -2.36 -0.70 -1.76; Pd 0.48 -3.31 0.26; Pd -0.78 3.07 1.60"}, "host_atoms_displaced_over_1_Å_at_the_start": {"Pd": 1}, "rise_in_the_cell's_pressure_on_insertion_GPa": 1.92, "estimated_change_at_a_relaxed_volume_eV": {"solution_energy": -0.11, "barrier": -0.02}, "at_the_top": {"neighbours": {"Pd": {"count": 8, "shortest_Å": 2.39, "mean_Å": 2.63}, "Si": {"count": 2, "shortest_Å": 2.42, "mean_Å": 2.62}}, "charge_e": 0.39, "volume_Å³": 15.2, "moment_μB": 0.0, "atoms_near": "Pd -0.76 0.92 -2.07; Si 0.47 2.21 0.87; Pd 1.78 -1.63 -0.29; Pd -2.26 -1.04 -0.62; Pd 1.16 0.24 2.31; Pd -1.95 0.90 1.46; Pd -1.11 -1.65 1.88; Pd 2.53 1.18 0.08; Si -0.53 -2.76 -0.19; Pd -0.31 -1.73 -2.39; Pd 1.01 2.91 -1.42; Si 1.09 -0.07 -3.38"}, "moving_most_across_the_top": "Pd, 2.4 Å from the guest", "at_the_end": {"neighbours": {"Pd": {"count": 9, "shortest_Å": 2.61, "mean_Å": 2.74}, "Si": {"count": 2, "shortest_Å": 2.46, "mean_Å": 2.52}}, "charge_e": 0.3, "volume_Å³": 16.0, "moment_μB": 0.0}, "jump_Å": 2.41, "neighbours_left_behind": 5, "other_atoms_that_moved_over_1_Å": ["Pd 2.4", "Pd 2.4", "Pd 1.9", "Pd 1.8"], "band": [[0.0, 0.0], [0.0, 0.07], [0.4, 0.53], [0.9, 0.72], [1.2, 0.75], [1.4, 0.84], [1.8, 0.68], [2.0, 0.54], [2.4, 0.38], [2.4, 0.35], [2.4, 0.29]], "other_bands'_tops_eV": ["0.84", "1.01", "1.01", "1.01", "1.15"], "moved_with_spin": false, "rise_in_the_cell's_pressure_from_start_to_top_GPa": 0.15}}, {"cell": 3, "solution_energy_eV": {"r²SCAN": 2.35, "PBEsol": 2.14, "RPBE": 2.17}, "barrier_eV": {"r²SCAN": 0.89, "PBEsol": 0.9, "RPBE": 0.81}, "top_over_the_element_eV": {"r²SCAN": 3.23, "PBEsol": 3.04, "RPBE": 2.98}, "end_over_start_eV": {"r²SCAN": 0.16, "PBEsol": 0.21, "RPBE": 0.12}, "log10_of_the_hop's_rate_per_s": {"100 °C": {"r²SCAN": 0.9, "PBEsol": 0.8, "RPBE": 2.0, "spread": 1.2}, "400 °C": {"r²SCAN": 6.5, "PBEsol": 6.4, "RPBE": 7.1, "spread": 0.7}}, "in_r²SCAN": {"start's_distance_from_the_void_Å": 1.0, "at_the_start": {"neighbours": {"Pd": {"count": 9, "shortest_Å": 2.55, "mean_Å": 2.8}, "Si": {"count": 3, "shortest_Å": 2.43, "mean_Å": 2.53}}, "charge_e": 0.15, "volume_Å³": 16.0, "moment_μB": 0.0, "atoms_near": "Si -1.37 -0.45 -1.95; Si 0.59 -2.37 0.08; Pd -2.02 -0.29 1.52; Pd 1.89 1.52 -0.97; Pd 0.52 2.13 1.44; Si 2.33 0.64 1.25; Pd 1.13 -0.80 -2.37; Pd 0.94 -1.32 2.24; Pd -2.39 1.26 -0.70; Pd -1.82 -2.26 -0.31; Pd 2.74 -1.38 -0.05; Pd -0.32 2.97 -0.97; Pd -0.22 1.44 -3.09"}, "host_atoms_displaced_over_1_Å_at_the_start": {"Pd": 4, "Si": 2}, "rise_in_the_cell's_pressure_on_insertion_GPa": 1.59, "estimated_change_at_a_relaxed_volume_eV": {"solution_energy": -0.08, "barrier": -0.05}, "at_the_top": {"neighbours": {"Pd": {"count": 8, "shortest_Å": 2.42, "mean_Å": 2.72}, "Si": {"count": 2, "shortest_Å": 2.36, "mean_Å": 2.36}}, "charge_e": -0.13, "volume_Å³": 16.7, "moment_μB": 0.0, "atoms_near": "Si -1.90 0.01 -1.40; Si 0.35 -2.07 1.09; Pd -1.90 0.77 1.29; Pd 1.62 1.95 -0.35; Pd 0.59 0.29 -2.53; Pd 2.48 -0.58 0.77; Pd 0.39 -0.21 2.69; Pd -0.48 -2.29 -1.47; Pd -2.34 -1.68 0.36; Pd -0.03 2.59 1.70; Si 2.06 1.56 1.94; Pd 2.32 -1.90 -1.85"}, "moving_most_across_the_top": "the guest", "at_the_end": {"neighbours": {"Pd": {"count": 8, "shortest_Å": 2.52, "mean_Å": 2.65}, "Si": {"count": 2, "shortest_Å": 2.44, "mean_Å": 2.46}}, "charge_e": 0.23, "volume_Å³": 15.3, "moment_μB": 0.0}, "jump_Å": 2.18, "neighbours_left_behind": 5, "other_atoms_that_moved_over_1_Å": ["Pd 1.5", "Si 1.4", "Si 1.3", "Pd 1.3", "Si 1.1", "Pd 1.1"], "band": [[0.0, 0.0], [0.2, 0.16], [0.4, 0.24], [0.7, 0.76], [0.9, 0.84], [1.5, 0.74], [1.9, 0.67], [2.0, 0.68], [2.0, 0.61], [2.1, 0.34], [2.2, 0.28]], "other_bands'_tops_eV": ["0.99 (unfinished)", "1.14 (unfinished)", "1.19 (unfinished)", "1.37 (unfinished)", "1.69 (unfinished)"], "moved_with_spin": false, "rise_in_the_cell's_pressure_from_start_to_top_GPa": 0.49}}], "run_times": ["a search for paths on the learned potential PET-MAD-S 1.6 (101 atoms): 2,945 s on 16 vCPUs (Intel Xeon).", "r²SCAN relaxations and elastic bands in our DFT code, for a guest in a void, 14 runs (101 atoms): 45 to 119 s each on one H100.", "searches for saddles and their ends with a learned potential, and not DFT, 7 runs (101 atoms): 118 to 326 s each on one shared H100.", "a search for paths on the learned potential PET-MAD-S 1.6 (101 atoms): 2,600 s on 4 vCPUs (AMD EPYC).", "searches for lower electronic states, and single points in r²SCAN, PBEsol and RPBE, in our DFT code, 7 runs (100 to 101 atoms): 33 to 115 s each on one H100.", "r²SCAN relaxation of an element's crystal in our DFT code (2 atoms): 13 s on 8 vCPUs (AMD EPYC).", "PBEsol relaxation of an element's crystal in our DFT code (2 atoms): 9 s on 8 vCPUs (AMD EPYC).", "RPBE relaxation of an element's crystal in our DFT code (2 atoms): 10 s on 8 vCPUs (AMD EPYC).", "searches for lower electronic states, and single points in r²SCAN, PBEsol and RPBE, in our DFT code, 2 runs (100 atoms): 31 to 34 s each on one H200."]}